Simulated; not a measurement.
{"formula": "Sr2Ni(SeO3)3", "space_group": "P-1", "property": "band gap", "method": {"name": "HSE06, without phonons or spin–orbit coupling", "program": "dft", "known_error": "In our tests on 44 magnetic insulators of 3d metals, HSE06 missed the measured gap, mostly an edge of absorption, by 0.7 eV on average, and was usually too wide."}, "notes": ["Whether the gap is direct is judged in the zone of the magnetic cell, which is twice as large as the crystal's primitive cell and folds its bands.", "Excitations within a partly filled d shell can absorb light far below this gap.", "The remaining notes are on the crystal's structure and ground state.", "r²SCAN+U can choose the wrong magnetic order, or give one to a crystal that really has none."], "structure": {"cell": {"a": 7.305, "b": 7.622, "c": 8.732, "alpha": 103.06, "beta": 105.59, "gamma": 95.25}, "sites": [["Sr", "2i", 0.1264, 0.4826, 0.3049], ["Sr", "2i", 0.2556, 0.9148, 0.1107], ["Ni", "2i", 0.4046, 0.6648, 0.7468], ["Se", "2i", 0.1375, 0.9165, 0.7043], ["Se", "2i", 0.2666, 0.3625, 0.9117], ["Se", "2i", 0.4042, 0.2128, 0.5448], ["O", "2i", 0.0091, 0.1239, 0.1815], ["O", "2i", 0.026, 0.2949, 0.854], ["O", "2i", 0.135, 0.6979, 0.5973], ["O", "2i", 0.2697, 0.589, 0.9097], ["O", "2i", 0.328, 0.3612, 0.1139], ["O", "2i", 0.3352, 0.4229, 0.5731], ["O", "2i", 0.3573, 0.9443, 0.849], ["O", "2i", 0.3709, 0.7503, 0.3266], ["O", "2i", 0.4372, 0.187, 0.3566]], "relaxed_in": "r²SCAN+U (U = 2.4 eV on Ni)", "starting_structure": "a calculated one from the Materials Project"}, "values": {"band_gap_eV": 4.66, "gap_type": "indirect", "least_direct_gap_eV": 4.7, "sizes_of_the_largest_moments_within_atomic_spheres_μB": {"Ni": 1.72}}, "ground_state": {"method": "r²SCAN+U", "program": "dft", "energy_above_hull_meV_per_atom": 0, "band_gap_eV": 3.61, "magnetic_order": "antiferromagnetic"}, "run_times": {"this_property": ["HSE06 single point with band energies (60 atoms, 6 k-points, bands at 3 k-points, spin-polarised): 82 s on 32 vCPUs (AMD EPYC)."]}}